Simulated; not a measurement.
{"formula": "In(NH3)(NH2)F2", "space_group": "P2_1/c", "property": "electronic permittivity and Born charges", "method": {"name": "HSE06 perturbation theory, with the ions held, on the structure from r²SCAN+rVV10", "program": "dft", "known_error": "In our tests of HSE06 on 19 crystals without moments, the electronic permittivity was typically 2% from the measured one, and at worst 35% too low, but no tested crystal was molecular or hydrogen-bonded."}, "notes": ["The indices and the reflectance, at normal incidence, hold well below the gap and above the vibrations, and the polarisability is by Clausius and Mossotti's relation. A single permittivity is a mean over directions, and the single index and the reflectance follow from the mean electronic permittivity. The principal indices are listed lowest first, and the birefringence is their spread.", "Tensors have x along a and y in the plane of a and b, and a Born tensor is that of the atom at its site's listed position, with a row for each direction of the field. An element's sites are numbered in the structure's order.", "The structure's stability wasn't tested in HSE06.", "The remaining notes are on the crystal's structure and ground state.", "The gap in r²SCAN+rVV10 is typically 20 to 30% too narrow, by our tests."], "values": {"electronic_permittivity": 2.53, "refractive_index": 1.59, "principal_refractive_indices": [1.568, 1.591, 1.614], "birefringence": 0.046, "reflectance_below_the_gap": 0.052, "electronic_polarisability_Å3_per_formula_unit": 7.07, "electronic_permittivity_tensor": [[2.51, 0, 0.04], [0, 2.6, 0], [0.04, 0, 2.49]], "born_charges_e": [{"site": "In", "mean": 3.04, "tensor": [[3.03, 0.01, 0.22], [-0.13, 3.1, 0.1], [0.23, -0.16, 2.98]]}, {"site": "N1", "mean": -1.32, "tensor": [[-1.24, -0.21, -0.09], [-0.18, -1.52, -0.2], [-0.07, -0.22, -1.19]]}, {"site": "N2", "mean": -0.93, "tensor": [[-0.97, 0.19, 0.04], [0.1, -1.02, -0.02], [0, -0.01, -0.81]]}, {"site": "H1", "mean": 0.32, "tensor": [[0.43, 0.15, -0.06], [0.14, 0.28, 0], [-0.15, -0.07, 0.27]]}, {"site": "H2", "mean": 0.31, "tensor": [[0.23, -0.03, -0.01], [-0.09, 0.5, -0.07], [0.06, -0.09, 0.2]]}, {"site": "H3", "mean": 0.36, "tensor": [[0.3, -0.05, -0.07], [-0.02, 0.33, 0.1], [0.01, 0.03, 0.46]]}, {"site": "H4", "mean": 0.4, "tensor": [[0.24, -0.03, 0.01], [0.09, 0.65, -0.23], [-0.04, -0.18, 0.33]]}, {"site": "H5", "mean": 0.38, "tensor": [[0.38, 0.16, 0.15], [0.05, 0.33, 0.1], [0.11, 0.11, 0.44]]}, {"site": "F1", "mean": -1.3, "tensor": [[-1.18, 0.13, 0.15], [0.24, -1.38, -0.14], [0.24, -0.12, -1.33]]}, {"site": "F2", "mean": -1.28, "tensor": [[-1.21, -0.15, -0.32], [-0.22, -1.27, 0.11], [-0.38, 0.07, -1.34]]}]}, "structure": {"cell": {"a": 7.685, "b": 5.384, "c": 10.854, "beta": 128.69}, "sites": [["In", "4e", 0.2159, 0.0711, 0.3556], ["N", "4e", 0.0192, 0.1413, 0.858], ["N", "4e", 0.3587, 0.1737, 0.7765], ["H", "4e", 0.0604, 0.7175, 0.6029], ["H", "4e", 0.1219, 0.0071, 0.9385], ["H", "4e", 0.2662, 0.1343, 0.6594], ["H", "4e", 0.3954, 0.006, 0.8325], ["H", "4e", 0.4917, 0.754, 0.1843], ["F", "4e", 0.1848, 0.6546, 0.0005], ["F", "4e", 0.4753, 0.6916, 0.9145]], "relaxed_in": "r²SCAN+rVV10", "starting_structure": "a calculated one from the Materials Project"}, "ground_state": {"method": "r²SCAN+rVV10", "program": "dft", "energy_above_hull_meV_per_atom": 0, "magnetic_order": "none"}, "notes_on_the_results": {"notes": ["Light that passes straight through the layers has indices of 1.591 and 1.614, which differ by 0.023."]}, "run_times": {"this_property": ["HSE06 single point (40 atoms, 12 k-points): 22 s on 16 vCPUs (AMD EPYC).", "HSE06 DFPT permittivity and Born charges with their ground state (40 atoms, 12 k-points, further k-points of its own for the field's response): 83 s on 16 vCPUs (AMD EPYC).", "Together these used 28 vCPU-minutes."]}}